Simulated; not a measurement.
{"formula": "YTiO3", "space_group": "Cc", "property": "piezoelectric response", "method": {"name": "r²SCAN+U (U = 1.4 eV on Ti), from the Berry phases and stresses of strained cells, the Born charges and the vibrations at Γ, at 0 K, with those charges from Berry phases, and with the electronic permittivity in HSE06, in its magnetic order", "program": "dft", "known_error": "In our tests of r²SCAN on three crystals like wurtzite, d₃₃ was 2 to 20% from the measured one, and a soft crystal's coefficients, or those whose electrons' and atoms' parts largely cancel, can be much further off; none of those tests was on a magnet."}, "notes": ["Perturbation theory here doesn't take r²SCAN with spin, so the electronic permittivity, on which k² and g rest in part, is HSE06's. In our tests HSE06's electronic permittivity was 5% below the measured one in MnO, and 7 to 25% below PBEsol+U's in four oxides.", "The coefficients are the independent ones of one domain, in Voigt's notation, with x along a and y in the plane of a and b. e is for a held strain, and d for a free crystal. Both change sign in the inverted crystal.", "The remaining notes are on the crystal's structure and ground state.", "r²SCAN+U can choose the wrong magnetic order, or give one to a crystal that really has none.", "A U can give moments to a compound with one d electron that really has none, as it does the metal SrVO₃, and VO₂, whose ions really pair.", "With a U, an order of the d orbitals can distort a crystal far more than it really does."], "caution": "The crystal's structure or ground state is in some doubt; see the notes after the results.", "structure": {"cell": {"a": 10.591, "b": 6.117, "c": 11.811, "beta": 90.35}, "sites": [["Y", "4a", 0, 0.0021, 0], ["Y", "4a", 0.1618, 0.4982, 0.4586], ["Y", "4a", 0.3275, 0.0033, 0.0019], ["Ti", "4a", 0.1846, 0.1871, 0.7336], ["Ti", "4a", 0.3304, 0.3902, 0.2338], ["Ti", "4a", 0.4692, 0.1922, 0.734], ["O", "4a", 0.0047, 0.0045, 0.7166], ["O", "4a", 0.0064, 0.345, 0.0734], ["O", "4a", 0.158, 0.492, 0.2585], ["O", "4a", 0.1631, 0.1481, 0.9036], ["O", "4a", 0.1641, 0.193, 0.5625], ["O", "4a", 0.3184, 0.3535, 0.0717], ["O", "4a", 0.3299, 0.0105, 0.2122], ["O", "4a", 0.3444, 0.3228, 0.3923], ["O", "4a", 0.4808, 0.1782, 0.8961]], "relaxed_in": "r²SCAN+U (U = 1.4 eV on Ti)", "starting_structure": "a calculated one from the Alexandria database"}, "values": {"largest_longitudinal_e_C_per_m2": 1.05, "largest_longitudinal_d_pC_per_N": 7.2, "largest_shear_d_pC_per_N": 9.9, "size_of_hydrostatic_d_pC_per_N": 2.8, "largest_longitudinal_g_mV_m_per_N": 42.0, "largest_thickness_coupling_k2_percent": 3.1, "largest_shear_thickness_coupling_k2_percent": 3.1, "largest_clamped_film_e31f_C_per_m2": 0.92, "largest_harvesting_figure_GPa": 4.4, "e_C_per_m2": {"e11": -0.98, "e12": -0.01, "e13": 0.06, "e15": -0.32, "e24": 0.61, "e26": -0.47, "e31": 0.0, "e32": 0.13, "e33": 0.0, "e35": -0.05}, "d_pC_per_N": {"d11": -6.8, "d12": 1.4, "d13": 2.6, "d15": -4.0, "d24": 6.7, "d26": -7.2, "d31": -0.2, "d32": 0.9, "d33": -0.3, "d35": -0.5}, "elastic_constants_GPa": {"C11": 218, "C12": 86.4, "C13": 127, "C22": 192, "C23": 118, "C33": 285, "C44": 89.7, "C55": 98.8, "C66": 64.4, "C15": -11.9, "C25": 0.3, "C35": -5.6, "C46": -1.3}}, "ground_state": {"method": "r²SCAN+U", "program": "dft", "energy_above_hull_meV_per_atom": 43, "magnetic_order": "antiferromagnetic", "kind_of_order_is_decided_in_this_method": false}, "notes_on_the_results": {"notes": ["The longitudinal e is largest in size along (x, y, z) = (0.98, 0.00, 0.20), at −1.05 C/m². Of that, −0.06 comes from the electrons with the atoms held, and −0.99 from the atoms' shifts.", "A plate's most nearly longitudinal thickness vibration has a coupling k² of up to 3.1%, with the plate's normal along (x, y, z) = (0.98, 0.00, 0.18). Along it, the static permittivity with the cell held is 18.4, and the stiffness against stretching is 217 GPa. A shear thickness vibration's k² is up to 3.1%, with the normal along (x, y, z) = (−0.93, 0.00, 0.37). Its motion is along (x, y, z) = (0.53, 0.00, 0.85), with an e of 0.64 C/m² in size and a stiffness at zero field of 71.3 GPa. The static permittivity along that normal is 20.4.", "In a film that its substrate holds in the plane, the transverse coefficient e₃₁,f, which is the charge on its faces for a stretch in the plane, is up to 0.92 C/m² in size, with the film's normal along (x, y, z) = (−0.70, −0.70, 0.15). With that normal, e₃₁,f is −0.92 C/m² for a stretch along (x, y, z) = (−0.37, 0.53, 0.76), against +0.19 for one across that. Of the −0.92, −0.07 comes from the electrons with the atoms held, and −0.85 from the atoms' shifts. The harvesting figure e₃₁,f²/ε is up to 4.4 GPa, with the normal along (x, y, z) = (0.78, 0.62, −0.07), where e₃₁,f is 0.91 C/m² in size and the film's relative permittivity is 21.4.", "In size, the largest longitudinal d is 7.2 pC/N, along (x, y, z) = (0.99, 0.00, 0.16). The largest voltage coefficient g of a plate with electrodes on its faces, which is d over the free crystal's permittivity, both along its normal, is 42.0 mV m/N, along (x, y, z) = (0.98, 0.00, 0.21). The largest shear coefficient of any cut is 9.9 pC/N in size, with the field along b, and the shear in a plane that contains the field. The hydrostatic coefficient, which is the polarisation that an equal pressure on all sides gives, is 2.8 pC/N in size.", "For comparison, the crystal was relaxed again and calculated wholly in PBEsol, with a U of 4 eV on Ti. Its volume there is 0.5% larger. Its gap on the k-mesh is then 1.82 eV. That gives a largest longitudinal e of 1.06 C/m² and d of 7.2 pC/N. That relaxation, and any run in PBEsol with phonons or Berry phases, count in this record's times, but not in its values.", "The remaining notes are on the crystal's structure and ground state.", "The crystal's relaxation began in space group P6_3cm with 30 atoms in the primitive cell, and didn't keep that symmetry.", "The crystal lies 43 meV per atom above another structure of this formula, a measured one (COD 2101923) in space group Pnma.", "The magnetic order is undecided, since the lowest states are too close to rank with confidence."]}, "run_times": {"this_property": ["r²SCAN+U finite-difference Γ-point phonons with their ground state (30 atoms, 60 k-points, spin-polarised): 4.3 h on 16 vCPUs (Intel Xeon).", "r²SCAN+U single point with Berry-phase polarisation, 100 runs (30 atoms, spin-polarised): from 85 s (108 k-points) to 6.2 min (144 k-points) on 16 vCPUs, summing to 5.6 h.", "HSE06 single point (30 atoms, 24 k-points, spin-polarised): 17 min on 16 vCPUs (AMD EPYC).", "HSE06 DFPT permittivity and Born charges with their ground state (30 atoms, 24 k-points, further k-points of its own for the field's response, spin-polarised): 40 min on 32 vCPUs (Intel Xeon).", "PBEsol+U single point, 3 runs (30 atoms, spin-polarised): from 23 s (32 k-points) to 64 s (96 k-points) on 16 vCPUs, summing to 1.9 min.", "PBEsol+U search for the lowest filling of the orbitals (30 atoms, 9 k-points, spin-polarised, light settings): 1.8 min on 4 vCPUs (AMD EPYC).", "PBEsol+U relaxation (30 atoms, 32 k-points, spin-polarised, 9 steps): 3.2 min on 16 vCPUs (Intel Xeon).", "PBEsol+U single point with band energies, 3 runs (30 atoms, 96 k-points, spin-polarised): from 59 s (bands at 30 k-points) to 2.4 min (bands at 70 k-points) on 16 vCPUs, summing to 5.7 min.", "PBEsol+U DFPT Γ-point phonons, permittivity and Born charges with their ground state (30 atoms, 50 k-points, further k-points of its own for the field's response, spin-polarised): 50 min on 16 vCPUs (Intel Xeon).", "PBEsol+U single point with Berry-phase polarisation, 9 runs (30 atoms, 108 k-points, spin-polarised): 1.7 to 4.0 min each on 16 vCPUs (Intel Xeon), summing to 21 min.", "Together these used 206 vCPU-hours."]}}